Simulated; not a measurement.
{"formula": "Rh5Ir4Cu", "space_group": "P4/mmm", "property": "optical response and colour of a metal", "method": {"name": "r²SCAN", "program": "dft", "known_error": "In our tests on 21 metals, its reflectance near 633 nm missed the measured one by 4 percentage points in the median, but by 19 to 28 in copper, TiN and AuAl₂, and in an earlier test by 38 in VN."}, "notes": ["The spectrum is that of independent particles, without local fields or spin–orbit coupling. The free electrons' damping isn't calculated, but taken as 0.1 eV. The transitions between bands are smeared by 0.1 eV, and their lifetimes, which would smooth peaks and dips, are left out.", "A reflectance is a flat surface's at normal incidence, and the colour is that of its mirror reflection in daylight. They and ε are means over polarisations. The film is free-standing and has that mean ε, and the sunlight is AM1.5G. The sphere is far smaller than the wavelength, and a value for a range is a mean over photon energy.", "The lowest plasmon is taken as the first energy at which ε₁ rises through zero with an ε₂ under 2, or under 5 if that zero is sharp."], "structure": {"cell": {"a": 2.7, "c": 18.821}, "sites": [["Rh", "1a", 0, 0, 0], ["Rh", "2g", 0, 0, 0.2037], ["Rh", "2g", 0, 0, 0.4042], ["Ir", "2h", 0.5, 0.5, 0.1014], ["Ir", "2h", 0.5, 0.5, 0.3059], ["Cu", "1d", 0.5, 0.5, 0.5]], "relaxed_in": "r²SCAN", "starting_structure": "a calculated one from the Alexandria database"}, "values": {"unscreened_plasma_energy_of_free_electrons_eV": 7.09, "least_unscreened_plasma_energy_over_polarisations_eV": 5.39, "polarisation_of_plasmon_and_onset": "across c", "lowest_plasmon_eV": null, "interband_onset_eV": null, "reflectance_percent": {"450 nm": 76, "550 nm": 78, "633 nm": 78, "650 nm": 78}, "permittivity_at_633_nm": {"ε1": -30, "ε2": 38}, "interband_ε2": {"0.5 eV": 234, "0.75 eV": 110, "1 eV": 67, "1.25 eV": 52, "1.5 eV": 42, "2 eV": 36, "3 eV": 16, "5 eV": 4.4}, "plasmonic_quality_−ε1/ε2_at_633_nm": 0.79, "colour_CIELAB": {"L*": 91, "a*": -1, "b*": 2, "C*": 2}, "sunlight_absorbed_by_an_opaque_piece_percent": 19, "daylight_through_a_10_nm_film_percent": 10, "width_of_hyperbolic_range_eV": 0.0, "absorption_of_a_small_sphere_in_water_um2_per_um3": {"400 to 700 nm": 7.0, "700 to 1350 nm": 1.7}, "mean_interband_ε2_from_800_to_2500_nm": 87}, "ground_state": {"method": "r²SCAN", "program": "dft", "energy_above_hull_meV_per_atom": 23, "magnetic_order": "none"}, "notes_on_the_results": {"notes": ["The free electrons' plasma energy is 7.09 eV (7.8 across c and 5.4 along c). The plasmon is given for light polarised across c, where the crystal conducts best. That polarisation's ε₁ first rises through zero at 9.04 eV, but with an ε₂ of 2.5 that is too damped to count as a plasmon. With such a loss a zero counts only if its width is under a fifth of its energy, and this one's width is 4.47 eV. That polarisation has no plasmon up to 24 eV.", "For light polarised across c, the ε₂ of the transitions between bands is already over 1 at 0.3 eV, the lowest energy that is looked at, so no onset is given.", "At 633 nm, depending on the polarisation, it reflects 79% across c and 75% along c, a contrast of 4 points.", "The absorption of a small sphere of it in water has no strong, clear peak between 0.5 and 5 eV, but rises to 73 μm² per μm³ by 5 eV. The sphere's plasmon needs ε₁ near −3.5 and a small ε₂."]}, "run_times": {"this_property": ["r²SCAN single point with independent-particle optics (10 atoms, 484 k-points, 242-point k-mesh for the optics, 179 bands, k·p interpolation between the k-points): 4.6 min on 4 vCPUs (Intel Xeon)."]}}